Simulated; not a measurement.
{"material": "amorphous SiO₂/largely crystalline HfO₂ with an oxide layer of 50% Dy and 50% Gd", "family": "dipole layers between amorphous silica and largely crystalline hafnia", "design": {"dopant": "Dy", "codopant": "Gd", "share": 50}, "added_cations_1e14_per_cm2": {"Dy": 3.63, "Gd": 3.63}, "method": "Learned potentials made this structure. NEP89 quenched the two films, and PET-MAD relaxed them, and then, with every mass set to 25 u, melted the middle of the stack at 5000 K, held it at 3200 K for 4.5 ps, cooled it to 1400 K in 9 ps and then to 100 K, and relaxed it. r²SCAN in VASP at 420 eV (PAW, Γ point, dipole correction) then relaxed it for up to 12 steps, towards 0.12 eV/Å. Atoms tagged 0 stayed where the potentials put them, and those tagged 2 moved as one body. A threshold shift is the vacuum step of a blank, which is the same stack with a layer of HfO₂, less this stack's. The learned potential is poor for open 4f shells, so it melted Y in place of Dy, and only the DFT relaxation tells the two apart. There Dy is trivalent, with its 4f electrons held in the core, so their levels are left out of the gap. The learned potential is poor for open 4f shells, so it melted Y in place of Gd, and only the DFT relaxation tells the two apart. There Gd is trivalent, with its 4f electrons held in the core, so their levels are left out of the gap. Our DFT code has no PAW file of Eu, Gd or Yb with 4f in the core, so VASP calculated these cells. The undoped ones are our DFT code's.", "check_against_measurements": "This method missed its check: for six elements, differences between mean shifts were 0.32 V off, where 0.25 was allowed and predicting no change gives 0.44. That supports a large change's direction, and not its size. The other quantities are unchecked. Measured with Dy alone, in other stacks: about −0.25 V from a 1 nm cap, of which an unknown share reached the interface (Van Elshocht et al., Journal of Vacuum Science and Technology B 27, 209, 2009). Measured with Gd alone, in other stacks: about −0.35 V from a cap of unknown dose, though +0.11 V without the gate's silicon overlayer (Caraveo-Frescas et al., Applied Physics Letters, 2012).", "limits": "There is no silicon channel, gate metal or fixed charge, and the layer was put at the interface by hand. The potentials have no explicit long-range electrostatics. PET-MAD's energies favour large dipoles more than r²SCAN's do, so it probably exaggerates differences between layers. The slab's free faces can set its gap. The melt's height is fixed by an assumed volume for each oxide, which the added thickness mostly repeats.", "note": "This is one small glass. Its step scatters from glass to glass by 0.6 to 1.2 V, depending on the layer, so only the mean of many is a prediction. A state's shares are of its weight inside VASP's PAW spheres, and another division would give other shares.", "caution": "Some of these results are doubtful; see the notes after them.", "zero_of_the_shifts": "The blank only adds HfO₂ to HfO₂, which should shift nothing, yet its vacuum step lies 0.26 ± 0.05 V from that of the stack with no layer, for an unknown cause. So the zero of these shifts is unsure by about that much, and those from the blank were mostly more negative than the measured ones.", "threshold_shift_of_all_cells_V": {"mean": -0.397, "standard_error": 0.07, "cells": 128, "mean_from_the_stack_with_no_layer": -0.133}, "r2SCAN": {"vacuum_step_hafnia_less_silica_eV": -1.198, "slab_gap_eV": 4.409, "highest_filled_state_shares": {"O": 0.93, "Si": 0.0, "Hf": 0.04, "Dy": 0.02, "Gd": 0.01}, "lowest_empty_state_shares": {"O": 0.13, "Si": 0.0, "Hf": 0.86, "Dy": 0.01, "Gd": 0.0}, "threshold_shift_V": -0.73, "largest_force_left_eV_per_angstrom": 0.158, "dopants": {"Dy": {"effective_coordination_number": 5.05, "oxygen_bond_angstrom": 2.239, "share_of_its_oxygens_on_Si": 0.37, "share_of_its_oxygens_on_Hf": 0.63}, "Gd": {"effective_coordination_number": 5.21, "oxygen_bond_angstrom": 2.279, "share_of_its_oxygens_on_Si": 0.44, "share_of_its_oxygens_on_Hf": 0.44}}, "Si_O_Si_bridges": 44, "oxygens_on_one_Si": 9, "O_O_bonds": 0}, "structure_from_the_learned_potentials": {"cell_angstrom": [10.5, 10.5, 29.0], "elements": "O O O O Si O O Si Si Si O O Si O O O O Si Si O O O O O Si Si O Si O O O O O Si Si Si O Si Si Si Si O O O O O O Si O O O O O O O O O O Si Si Si O O Si O O Si O O O Si O O O O O Hf O O Hf O O O O Hf O O O O O O O Hf O Hf O Hf O O Hf O O Hf Hf Hf Hf O Hf Hf O O Hf O O Hf O O O O O O Hf Hf O Hf O O O O O Hf Hf Hf O O Hf O Hf O O Hf O O O Dy O O Gd O O Dy O O Dy Gd O Gd O O O Gd O Dy O", "tags": "10110100000110001001000101100101011111111000110110010101111011101001000121111222212212211111221112221112111221121212212121112112121222221221122211111111111111111111", "positions_angstrom": [[1.291, 6.327, 10.835], [8.428, 9.501, 7.433], [1.191, 2.463, 9.619], [9.356, 4.633, 12.47], [6.46, 1.243, 5.957], [7.995, 6.54, 11.407], [7.334, 5.438, 5.674], [0.918, 10.482, 6.471], [5.293, 10.36, 8.202], [8.407, 6.592, 6.132], [3.147, 2.494, 6.04], [7.446, 3.912, 10.837], [7.081, 7.861, 11.269], [2.041, 4.934, 6.01], [6.105, 4.55, 7.924], [6.341, 0.931, 7.549], [5.142, 0.027, 9.794], [0.314, 2.493, 8.284], [7.405, 8.448, 8.129], [1.858, 9.352, 10.083], [0.814, 1.424, 7.194], [8.409, 8.034, 5.302], [5.873, 8.886, 7.74], [4.662, 5.23, 10.108], [0.693, 5.272, 6.878], [4.42, 0.84, 10.995], [3.025, 7.653, 20.084], [3.574, 0.929, 6.085], [9.287, 2.164, 8.677], [5.469, 2.744, 9.562], [3.861, 0.274, 7.561], [3.836, 10.02, 11.9], [2.281, 0.068, 5.573], [0.466, 9.274, 9.212], [1.904, 6.736, 12.256], [8.617, 5.065, 11.158], [5.262, 4.572, 12.605], [0.316, 6.35, 9.538], [9.219, 1.317, 10.065], [3.532, 10.026, 16.671], [2.224, 9.713, 11.613], [7.872, 6.982, 7.624], [10.147, 10.115, 5.522], [5.003, 0.852, 5.287], [7.12, 8.995, 12.421], [10.238, 7.862, 9.464], [0.218, 3.897, 7.543], [6.607, 2.534, 10.715], [3.076, 1.635, 10.774], [9.927, 5.966, 6.107], [1.153, 6.205, 8.105], [5.575, 7.222, 11.559], [7.592, 0.254, 5.296], [1.316, 0.462, 12.071], [3.555, 4.084, 8.051], [7.655, 1.304, 10.496], [3.432, 6.311, 12.263], [5.535, 1.792, 11.795], [1.428, 2.025, 11.22], [6.264, 4.364, 6.292], [4.816, 5.757, 11.639], [9.886, 10.355, 9.756], [9.627, 5.28, 9.845], [4.898, 4.13, 8.964], [10.044, 1.852, 11.364], [6.743, 2.852, 5.842], [3.355, 4.049, 6.425], [1.73, 3.178, 12.295], [0.94, 9.397, 7.675], [4.732, 4.597, 5.736], [8.635, 9.6, 5.824], [7.353, 8.455, 9.763], [4.644, 9.414, 21.898], [0.522, 4.446, 16.083], [9.666, 8.616, 13.82], [8.036, 0.074, 15.066], [0.905, 1.563, 15.738], [7.412, 0.668, 23.657], [2.114, 9.412, 21.692], [0.872, 2.414, 23.28], [7.412, 7.67, 23.669], [6.041, 5.638, 17.524], [7.412, 4.163, 23.664], [4.969, 4.168, 23.706], [6.454, 1.042, 15.768], [4.969, 7.662, 23.709], [4.648, 2.416, 21.893], [8.476, 7.648, 20.065], [8.681, 0.808, 20.014], [8.504, 4.027, 19.881], [3.29, 4.204, 20.143], [8.428, 9.372, 18.024], [6.117, 2.415, 23.286], [9.891, 9.414, 21.9], [7.042, 2.303, 19.613], [1.114, 0.945, 19.532], [9.969, 0.326, 18.624], [4.97, 0.667, 23.709], [7.363, 5.923, 21.708], [6.116, 9.414, 23.29], [5.266, 0.686, 14.212], [0.536, 9.049, 18.855], [9.71, 7.535, 18.373], [0.867, 5.915, 23.282], [2.619, 2.395, 19.465], [2.377, 9.56, 19.553], [1.412, 3.716, 18.48], [3.529, 7.664, 22.177], [6.112, 5.915, 23.29], [10.076, 1.786, 17.311], [0.382, 6.07, 19.054], [8.776, 7.666, 22.191], [3.752, 2.969, 17.773], [7.362, 9.416, 21.704], [7.065, 5.779, 19.359], [4.646, 5.916, 21.89], [10.224, 4.168, 23.711], [10.097, 7.748, 16.427], [2.166, 7.668, 23.656], [6.027, 2.946, 15.347], [9.892, 5.918, 21.896], [2.269, 5.854, 19.539], [7.064, 9.298, 19.586], [5.038, 0.121, 16.812], [3.532, 4.166, 22.174], [3.527, 0.651, 20.062], [6.147, 0.529, 19.603], [2.119, 2.417, 21.692], [6.028, 7.688, 19.046], [2.166, 4.161, 23.649], [2.464, 4.26, 16.65], [3.534, 0.665, 22.175], [8.78, 4.167, 22.189], [10.225, 0.666, 23.709], [9.895, 2.418, 21.897], [0.871, 9.412, 23.281], [2.949, 6.025, 17.653], [8.782, 0.666, 22.186], [2.165, 0.662, 23.645], [5.955, 3.979, 19.363], [5.507, 3.784, 17.163], [2.116, 5.921, 21.696], [10.223, 7.663, 23.713], [7.368, 2.42, 21.702], [0.391, 4.093, 13.734], [4.194, 4.672, 15.705], [1.239, 6.243, 13.628], [9.634, 0.281, 13.346], [10.079, 2.153, 14.379], [0.78, 10.375, 14.811], [9.845, 4.153, 17.982], [3.368, 8.967, 15.404], [2.376, 2.815, 15.094], [4.786, 7.309, 17.025], [4.401, 3.089, 13.9], [8.484, 5.947, 17.947], [8.247, 8.442, 15.373], [7.045, 2.328, 17.567], [2.321, 0.555, 16.974], [6.083, 8.034, 15.347], [1.023, 8.213, 14.833], [1.906, 8.398, 12.525], [5.207, 9.104, 13.644], [3.478, 8.984, 17.955]]}, "structure_after_r2SCAN": {"cell_angstrom": [10.5, 10.5, 29.0], "elements": "O O O O Si O O Si Si Si O O Si O O O O Si Si O O O O O Si Si O Si O O O O O Si Si Si O Si Si Si Si O O O O O O Si O O O O O O O O O O Si Si Si O O Si O O Si O O O Si O O O O O Hf O O Hf O O O O Hf O O O O O O O Hf O Hf O Hf O O Hf O O Hf Hf Hf Hf O Hf Hf O O Hf O O Hf O O O O O O Hf Hf O Hf O O O O O Hf Hf Hf O O Hf O Hf O O Hf O O O Dy O O Gd O O Dy O O Dy Gd O Gd O O O Gd O Dy O", "tags": "10110100000110001001000101100101011111111000110110010101111011101001000121111222212212211111221112221112111221121212212121112112121222221221122211111111111111111111", "positions_angstrom": [[1.526, 6.327, 10.777], [8.428, 9.501, 7.433], [1.239, 2.42, 9.578], [9.306, 4.693, 12.614], [6.46, 1.243, 5.957], [7.973, 6.427, 11.265], [7.334, 5.438, 5.674], [0.918, 10.482, 6.471], [5.293, 10.36, 8.202], [8.407, 6.592, 6.132], [3.147, 2.494, 6.04], [7.628, 3.804, 10.771], [7.126, 7.785, 11.226], [2.041, 4.934, 6.01], [6.105, 4.55, 7.924], [6.341, 0.931, 7.549], [5.177, 0.039, 9.786], [0.314, 2.493, 8.284], [7.405, 8.448, 8.129], [1.93, 9.347, 10.059], [0.814, 1.424, 7.194], [8.409, 8.034, 5.302], [5.873, 8.886, 7.74], [4.679, 5.215, 10.114], [0.693, 5.272, 6.878], [4.483, 0.879, 10.976], [3.342, 7.35, 19.886], [3.574, 0.929, 6.085], [9.287, 2.164, 8.677], [5.513, 2.75, 9.556], [3.861, 0.274, 7.561], [3.924, 10.074, 11.875], [2.281, 0.068, 5.573], [0.517, 9.248, 9.221], [2.088, 6.67, 12.231], [8.704, 4.992, 11.184], [5.577, 4.547, 12.527], [0.43, 6.332, 9.582], [9.255, 1.278, 10.045], [3.776, 9.931, 16.566], [2.339, 9.686, 11.58], [7.872, 6.982, 7.624], [10.147, 10.115, 5.522], [5.003, 0.852, 5.287], [7.282, 8.75, 12.516], [10.311, 7.833, 9.541], [0.218, 3.897, 7.543], [6.694, 2.499, 10.659], [3.163, 1.714, 10.772], [9.927, 5.966, 6.107], [1.153, 6.205, 8.105], [5.586, 7.226, 11.5], [7.592, 0.254, 5.296], [1.428, 0.448, 12.026], [3.555, 4.084, 8.051], [7.69, 1.22, 10.458], [3.57, 6.116, 12.375], [5.634, 1.786, 11.768], [1.49, 2.024, 11.174], [6.264, 4.364, 6.292], [4.947, 5.701, 11.64], [9.935, 10.33, 9.742], [9.811, 5.214, 9.96], [4.898, 4.13, 8.964], [10.096, 1.823, 11.333], [6.743, 2.852, 5.842], [3.355, 4.049, 6.425], [1.705, 3.225, 12.204], [0.94, 9.397, 7.675], [4.732, 4.597, 5.736], [8.635, 9.6, 5.824], [7.381, 8.474, 9.767], [4.99, 9.099, 21.701], [0.91, 4.19, 15.99], [10.038, 8.586, 13.424], [8.249, -0.246, 14.916], [1.168, 1.525, 15.648], [7.758, 0.353, 23.461], [2.46, 9.097, 21.495], [1.218, 2.1, 23.083], [7.758, 7.355, 23.473], [6.374, 5.426, 17.418], [7.758, 3.848, 23.467], [5.315, 3.853, 23.51], [6.761, 0.807, 15.67], [5.315, 7.347, 23.512], [4.994, 2.102, 21.696], [8.82, 7.334, 19.863], [9.029, 0.497, 19.861], [8.901, 3.722, 19.765], [3.634, 3.886, 19.966], [8.779, 9.157, 17.945], [6.463, 2.1, 23.09], [10.237, 9.099, 21.704], [7.436, 2.035, 19.446], [1.423, 0.618, 19.426], [10.31, 0.077, 18.441], [5.316, 0.352, 23.512], [7.709, 5.608, 21.512], [6.462, 9.099, 23.093], [5.528, 0.542, 14.129], [0.874, 8.782, 18.467], [9.946, 7.317, 18.075], [1.213, 5.6, 23.086], [2.968, 2.073, 19.266], [2.638, 9.256, 19.388], [1.798, 3.485, 18.352], [3.875, 7.35, 21.981], [6.458, 5.601, 23.093], [10.389, 1.634, 17.252], [0.732, 5.901, 18.765], [9.122, 7.351, 21.994], [4.158, 2.741, 17.63], [7.708, 9.101, 21.508], [7.424, 5.561, 19.217], [4.992, 5.602, 21.693], [10.57, 3.854, 23.514], [10.066, 7.493, 16.08], [2.512, 7.353, 23.459], [6.455, 2.737, 15.228], [10.238, 5.603, 21.7], [2.571, 5.547, 19.368], [7.422, 9.073, 19.444], [5.314, -0.069, 16.7], [3.878, 3.851, 21.978], [3.839, 0.324, 19.866], [6.5, 0.286, 19.462], [2.465, 2.102, 21.495], [6.367, 7.465, 18.92], [2.512, 3.847, 23.452], [2.873, 4.013, 16.532], [3.88, 0.35, 21.978], [9.126, 3.852, 21.993], [10.571, 0.351, 23.512], [10.241, 2.104, 21.7], [1.217, 9.097, 23.085], [3.319, 5.772, 17.521], [9.128, 0.351, 21.99], [2.511, 0.348, 23.449], [6.374, 3.721, 19.204], [5.911, 3.558, 17.046], [2.462, 5.606, 21.499], [10.569, 7.348, 23.517], [7.714, 2.106, 21.506], [0.484, 4.088, 13.705], [4.594, 4.448, 15.611], [1.334, 6.202, 13.558], [9.81, 0.273, 13.27], [10.285, 2.129, 14.369], [0.916, 10.324, 14.82], [10.219, 3.931, 17.896], [3.494, 9.034, 15.209], [2.749, 2.606, 14.967], [5.115, 7.098, 16.986], [4.777, 2.942, 13.841], [8.81, 5.642, 17.809], [8.344, 8.051, 14.652], [7.371, 2.023, 17.418], [2.62, 0.516, 16.95], [6.15, 7.842, 15.183], [1.205, 8.171, 14.773], [2.214, 8.33, 12.475], [5.192, 8.992, 13.606], [3.707, 8.776, 17.746]]}, "notes_on_the_results": {"known_limit": "Where our DFT code holds a lanthanide's 4f shell in the core, it uses pslibrary's PAW files with an added f projector. That projector was set by agreement with VASP, so a repeat in VASP isn't wholly independent. "}, "run_times": ["melt and quench of 2 cells with the learned potential PET-MAD, 64 runs (164 atoms): 2,118 to 5,476 s each on 4 vCPUs (AMD EPYC, Intel Xeon).", "r²SCAN relaxation in VASP, 128 runs (164 atoms): 1,031 to 5,583 s each on 16 vCPUs (AMD EPYC, Intel Xeon).", "HSE06 single point in VASP, 4 runs (164 atoms): 1,487 to 2,239 s each on 16 vCPUs (AMD EPYC)."]}